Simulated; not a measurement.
{"material": "amorphous SiO₂/largely crystalline HfO₂ with an oxide layer of 75% Mo and 25% Gd", "family": "dipole layers between amorphous silica and largely crystalline hafnia", "design": {"dopant": "Mo", "codopant": "Gd", "share": 25}, "added_cations_1e14_per_cm2": {"Gd": 1.81, "Mo": 5.44}, "method": "Learned potentials made this structure. NEP89 quenched the two films, and PET-MAD relaxed them, and then, with every mass set to 25 u, melted the middle of the stack at 5000 K, held it at 3200 K for 4.5 ps, cooled it to 1400 K in 9 ps and then to 100 K, and relaxed it. r²SCAN in VASP at 420 eV (PAW, Γ point, dipole correction) then relaxed it for up to 12 steps, towards 0.12 eV/Å. Atoms tagged 0 stayed where the potentials put them, and those tagged 2 moved as one body. A threshold shift is the vacuum step of a blank, which is the same stack with a layer of HfO₂, less this stack's. The learned potential is poor for open 4f shells, so it melted Y in place of Gd, and only the DFT relaxation tells the two apart. There Gd is trivalent, with its 4f electrons held in the core, so their levels are left out of the gap. Our DFT code has no PAW file of Eu, Gd or Yb with 4f in the core, so VASP calculated these cells. The undoped ones are our DFT code's.", "check_against_measurements": "This method missed its check: for six elements, differences between mean shifts were 0.32 V off, where 0.25 was allowed and predicting no change gives 0.44. That supports a large change's direction, and not its size. The other quantities are unchecked. Measured with Gd alone, in other stacks: about −0.35 V from a cap of unknown dose, though +0.11 V without the gate's silicon overlayer (Caraveo-Frescas et al., Applied Physics Letters, 2012). No measured shift was compared for Mo.", "limits": "There is no silicon channel, gate metal or fixed charge, and the layer was put at the interface by hand. The potentials have no explicit long-range electrostatics. PET-MAD's energies favour large dipoles more than r²SCAN's do, so it probably exaggerates differences between layers. The slab's free faces can set its gap. The melt's height is fixed by an assumed volume for each oxide, which the added thickness mostly repeats.", "note": "This is one small glass. Its step scatters from glass to glass by 0.6 to 1.2 V, depending on the layer, so only the mean of many is a prediction. A state's shares are of its weight inside VASP's PAW spheres, and another division would give other shares.", "zero_of_the_shifts": "The blank only adds HfO₂ to HfO₂, which should shift nothing, yet its vacuum step lies 0.26 ± 0.05 V from that of the stack with no layer, for an unknown cause. So the zero of these shifts is unsure by about that much, and those from the blank were mostly more negative than the measured ones.", "threshold_shift_of_all_cells_V": {"mean": -0.372, "standard_error": 0.076, "cells": 127, "mean_from_the_stack_with_no_layer": -0.111}, "r2SCAN": {"vacuum_step_hafnia_less_silica_eV": -1.589, "slab_gap_eV": 1.918, "highest_filled_state_shares": {"O": 0.95, "Si": 0.0, "Hf": 0.05, "Mo": 0.0, "Gd": 0.0}, "lowest_empty_state_shares": {"O": 0.24, "Si": 0.0, "Hf": 0.02, "Mo": 0.74, "Gd": 0.01}, "threshold_shift_V": -0.101, "largest_force_left_eV_per_angstrom": 0.139, "dopants": {"Gd": {"effective_coordination_number": 5.07, "oxygen_bond_angstrom": 2.253, "share_of_its_oxygens_on_Si": 0.18, "share_of_its_oxygens_on_Hf": 0.27}, "Mo": {"effective_coordination_number": 3.91, "oxygen_bond_angstrom": 1.781, "share_of_its_oxygens_on_Si": 0.09, "share_of_its_oxygens_on_Hf": 0.35}}, "Si_O_Si_bridges": 46, "oxygens_on_one_Si": 4, "O_O_bonds": 0}, "structure_from_the_learned_potentials": {"cell_angstrom": [10.5, 10.5, 30.0], "elements": "O O O O O O O O O Si O O Si Si O Si Si Si O O O O O O O Si O O O O O Si O O O O O O O O O O Si Si Si O Si O O O Si O O O Si Si O O Si Si Si O Si O Si Si O O Si O Si Si O Hf O O O O O O O Hf Hf O O O Hf Hf O Hf O O O Hf Hf O Hf O O O Hf O O O O O O Hf O O O O Hf O O Hf O Hf Hf O O O O Hf O Hf O O O O O Hf O Hf Hf O Hf Hf O Hf O Hf O O Mo O O O O O Mo Mo O O O O Mo O O Mo O Gd O O O O O O Mo O O Gd O", "tags": "10010001001010111010110111011000110111100011001000000010111011111011000022212112122111212112221111111212121121222111112212211211122222122122212211111111111111111111111111111", "positions_angstrom": [[2.397, 2.572, 9.998], [7.977, 2.748, 6.673], [0.426, 9.484, 7.255], [2.711, 9.917, 12.709], [2.584, 2.646, 5.545], [4.185, 0.449, 6.007], [9.515, 9.741, 5.069], [1.487, 5.702, 9.585], [2.039, 4.202, 7.572], [7.746, 1.691, 7.868], [0.154, 9.807, 12.059], [6.371, 1.012, 7.412], [2.6, 1.12, 9.283], [0.568, 9.525, 5.629], [6.216, 5.792, 14.452], [5.284, 5.032, 9.47], [1.504, 5.801, 11.189], [9.56, 9.828, 8.043], [6.398, 10.09, 10.082], [1.297, 8.131, 5.132], [8.552, 6.135, 9.935], [4.13, 0.617, 9.454], [8.597, 4.931, 5.432], [8.637, 8.232, 11.596], [7.493, 2.006, 9.453], [2.264, 2.863, 11.607], [0.085, 3.268, 6.044], [8.063, 5.923, 12.481], [5.398, 6.197, 10.602], [8.351, 9.051, 7.288], [9.152, 0.88, 7.873], [5.559, 10.349, 6.665], [3.741, 2.806, 12.312], [0.077, 6.424, 11.656], [2.138, 6.81, 7.307], [1.744, 0.084, 10.196], [9.674, 9.425, 9.581], [6.073, 1.684, 11.655], [1.609, 4.317, 11.845], [9.245, 4.48, 8.015], [2.243, 1.184, 7.698], [7.773, 6.522, 7.383], [8.987, 6.675, 11.396], [4.346, 7.277, 11.273], [9.147, 3.828, 6.507], [1.614, 5.299, 5.249], [5.2, 3.041, 11.664], [8.038, 7.598, 5.046], [1.598, 0.23, 5.296], [6.657, 4.666, 8.642], [1.607, 3.85, 6.053], [4.051, 5.562, 8.565], [10.165, 6.702, 6.412], [6.602, 9.758, 5.525], [7.085, 0.95, 10.634], [1.216, 6.734, 5.972], [1.376, 1.678, 12.251], [4.869, 7.723, 12.695], [4.959, 9.72, 9.439], [2.69, 1.112, 6.128], [7.095, 4.99, 13.317], [2.831, 6.66, 11.537], [9.339, 9.615, 11.157], [4.229, 8.514, 10.209], [1.554, 0.086, 11.843], [8.066, 5.465, 8.563], [4.943, 3.629, 10.186], [8.406, 0.419, 11.397], [8.619, 6.443, 6.01], [5.19, 9.317, 7.896], [2.451, 5.576, 8.32], [8.099, 9.102, 5.676], [5.574, 3.971, 23.137], [4.105, 7.472, 24.524], [2.809, 2.224, 24.899], [4.567, 3.994, 19.246], [5.251, 9.221, 24.95], [6.973, 5.716, 21.27], [6.988, 2.299, 21.302], [8.104, 3.973, 22.947], [9.512, 5.756, 21.102], [6.691, 5.721, 23.428], [1.44, 2.224, 23.424], [9.637, 0.459, 19.073], [9.87, 4.017, 19.333], [0.085, 7.606, 15.569], [1.441, 9.223, 23.422], [0.435, 5.772, 19.589], [0.002, 2.221, 24.951], [3.076, 0.411, 20.854], [7.022, 7.458, 19.346], [2.81, 9.226, 24.897], [2.808, 5.727, 24.898], [4.104, 0.471, 24.527], [8.422, 4.014, 20.848], [1.733, 2.308, 21.287], [3.154, 3.942, 20.766], [4.517, 7.423, 19.284], [1.843, 3.922, 19.186], [8.13, 3.935, 14.051], [5.74, 9.08, 19.585], [2.854, 7.473, 22.94], [1.71, 9.163, 21.302], [5.249, 5.72, 24.95], [4.256, 2.073, 20.794], [8.059, 5.724, 24.903], [7.092, 4.01, 19.33], [5.888, 2.407, 19.576], [0.324, 3.974, 23.138], [6.97, 9.16, 21.291], [0.325, 7.474, 23.137], [0.003, 9.223, 24.95], [9.355, 7.473, 24.53], [1.62, 0.488, 19.517], [9.463, 2.163, 21.036], [5.714, 5.742, 19.581], [4.235, 5.696, 21.057], [0.436, 9.243, 19.659], [4.103, 3.97, 24.528], [8.105, 0.473, 22.945], [1.794, 7.627, 19.216], [8.061, 2.225, 24.904], [8.106, 7.472, 22.945], [0.428, 2.214, 19.652], [1.719, 5.73, 21.177], [6.692, 2.223, 23.43], [4.256, 9.246, 21.035], [7.64, 7.314, 16.271], [5.972, 3.407, 15.767], [2.854, 0.473, 22.941], [5.576, 0.473, 23.137], [9.357, 0.471, 24.528], [0.326, 0.473, 23.133], [1.44, 5.724, 23.424], [3.125, 7.466, 20.782], [5.251, 2.222, 24.954], [6.692, 9.222, 23.427], [8.286, 0.454, 20.816], [5.578, 7.472, 23.136], [9.354, 3.972, 24.531], [8.06, 9.225, 24.902], [8.374, 7.471, 20.829], [2.852, 3.973, 22.943], [0.002, 5.723, 24.952], [9.04, 3.607, 15.611], [8.536, 4.691, 16.787], [9.466, 9.275, 21.057], [4.17, 0.044, 15.671], [0.526, 2.038, 17.519], [5.799, 1.731, 17.541], [1.227, 7.673, 16.789], [4.33, 0.817, 17.227], [5.947, 9.317, 17.461], [0.672, 9.385, 17.506], [8.682, 9.921, 16.474], [2.735, 7.914, 15.922], [7.149, 8.918, 16.175], [6.743, 0.468, 19.53], [9.804, 7.477, 19.276], [5.318, 4.959, 15.865], [3.544, 4.808, 15.75], [1.884, 3.891, 16.925], [5.683, 5.694, 17.411], [6.041, 4.125, 12.502], [8.819, 1.911, 16.211], [4.088, 10.47, 18.835], [1.062, 5.928, 17.448], [0.264, 3.867, 15.375], [10.17, 0.554, 16.794], [0.55, 0.423, 15.382], [6.281, 9.162, 14.681], [3.953, 8.966, 14.091], [3.136, 2.078, 17.155]]}, "structure_after_r2SCAN": {"cell_angstrom": [10.5, 10.5, 30.0], "elements": "O O O O O O O O O Si O O Si Si O Si Si Si O O O O O O O Si O O O O O Si O O O O O O O O O O Si Si Si O Si O O O Si O O O Si Si O O Si Si Si O Si O Si Si O O Si O Si Si O Hf O O O O O O O Hf Hf O O O Hf Hf O Hf O O O Hf Hf O Hf O O O Hf O O O O O O Hf O O O O Hf O O Hf O Hf Hf O O O O Hf O Hf O O O O O Hf O Hf Hf O Hf Hf O Hf O Hf O O Mo O O O O O Mo Mo O O O O Mo O O Mo O Gd O O O O O O Mo O O Gd O", "tags": "10010001001010111010110111011000110111100011001000000010111011111011000022212112122111212112221111111212121121222111112212211211122222122122212211111111111111111111111111111", "positions_angstrom": [[2.437, 2.579, 10.008], [7.977, 2.748, 6.673], [0.426, 9.484, 7.255], [2.729, 9.945, 12.749], [2.584, 2.646, 5.545], [4.185, 0.449, 6.007], [9.515, 9.741, 5.069], [1.513, 5.703, 9.602], [2.039, 4.202, 7.572], [7.746, 1.691, 7.868], [0.181, 9.81, 12.053], [6.371, 1.012, 7.412], [2.618, 1.129, 9.28], [0.568, 9.525, 5.629], [6.375, 5.802, 14.581], [5.294, 5.064, 9.48], [1.535, 5.813, 11.202], [9.56, 9.828, 8.043], [6.404, 10.116, 10.101], [1.297, 8.131, 5.132], [8.56, 6.127, 9.94], [4.153, 0.639, 9.442], [8.597, 4.931, 5.432], [8.662, 8.224, 11.613], [7.506, 2.011, 9.455], [2.306, 2.87, 11.614], [0.085, 3.268, 6.044], [8.091, 5.899, 12.482], [5.408, 6.239, 10.604], [8.351, 9.051, 7.288], [9.152, 0.88, 7.873], [5.559, 10.349, 6.665], [3.776, 2.798, 12.342], [0.097, 6.418, 11.656], [2.138, 6.81, 7.307], [1.782, 0.089, 10.211], [9.68, 9.416, 9.581], [6.138, 1.731, 11.685], [1.667, 4.332, 11.859], [9.245, 4.48, 8.015], [2.243, 1.184, 7.698], [7.773, 6.522, 7.383], [9.005, 6.666, 11.398], [4.364, 7.313, 11.299], [9.147, 3.828, 6.507], [1.614, 5.299, 5.249], [5.248, 3.076, 11.733], [8.038, 7.598, 5.046], [1.598, 0.23, 5.296], [6.657, 4.666, 8.642], [1.607, 3.85, 6.053], [4.051, 5.562, 8.565], [10.165, 6.702, 6.412], [6.602, 9.758, 5.525], [7.112, 0.966, 10.648], [1.216, 6.734, 5.972], [1.399, 1.69, 12.248], [4.896, 7.745, 12.73], [4.974, 9.738, 9.44], [2.69, 1.112, 6.128], [7.187, 4.982, 13.402], [2.853, 6.686, 11.555], [9.361, 9.606, 11.158], [4.245, 8.551, 10.239], [1.579, 0.097, 11.852], [8.066, 5.465, 8.563], [4.986, 3.691, 10.27], [8.43, 0.412, 11.403], [8.619, 6.443, 6.01], [5.19, 9.317, 7.896], [2.451, 5.576, 8.32], [8.099, 9.102, 5.676], [5.861, 3.985, 23.279], [4.392, 7.486, 24.666], [3.096, 2.239, 25.041], [4.827, 4.021, 19.423], [5.538, 9.235, 25.092], [7.244, 5.734, 21.422], [7.249, 2.311, 21.451], [8.391, 3.987, 23.089], [9.768, 5.777, 21.256], [6.978, 5.735, 23.57], [1.727, 2.238, 23.566], [9.864, 0.444, 19.171], [10.126, 4.04, 19.519], [0.198, 7.604, 15.677], [1.729, 9.237, 23.564], [0.687, 5.792, 19.771], [0.29, 2.235, 25.093], [3.326, 0.416, 21.004], [7.268, 7.487, 19.518], [3.097, 9.24, 25.039], [3.095, 5.741, 25.04], [4.392, 0.485, 24.669], [8.679, 4.031, 21.0], [2.002, 2.335, 21.436], [3.412, 3.962, 20.915], [4.773, 7.445, 19.463], [2.09, 3.945, 19.344], [8.271, 3.971, 14.129], [5.985, 9.097, 19.749], [3.142, 7.487, 23.082], [1.987, 9.183, 21.457], [5.536, 5.735, 25.092], [4.5, 2.073, 20.916], [8.346, 5.738, 25.046], [7.343, 4.024, 19.497], [6.133, 2.429, 19.735], [0.611, 3.988, 23.28], [7.241, 9.184, 21.442], [0.612, 7.488, 23.279], [0.29, 9.237, 25.092], [9.642, 7.487, 24.672], [1.837, 0.501, 19.686], [9.715, 2.155, 21.162], [5.967, 5.765, 19.754], [4.494, 5.713, 21.214], [0.701, 9.237, 19.826], [4.39, 3.985, 24.67], [8.392, 0.487, 23.087], [2.038, 7.622, 19.414], [8.348, 2.239, 25.047], [8.393, 7.486, 23.088], [0.694, 2.248, 19.818], [1.988, 5.732, 21.339], [6.979, 2.237, 23.572], [4.524, 9.27, 21.202], [7.791, 7.339, 16.421], [6.338, 3.456, 15.998], [3.141, 0.487, 23.083], [5.864, 0.487, 23.28], [9.644, 0.486, 24.67], [0.613, 0.487, 23.276], [1.727, 5.739, 23.566], [3.393, 7.484, 20.948], [5.538, 2.236, 25.096], [6.98, 9.237, 23.569], [8.525, 0.465, 20.97], [5.866, 7.486, 23.279], [9.642, 3.986, 24.673], [8.347, 9.239, 25.045], [8.633, 7.493, 20.983], [3.139, 3.987, 23.085], [0.289, 5.737, 25.094], [9.17, 3.637, 15.712], [8.747, 4.757, 16.893], [9.727, 9.307, 21.198], [4.377, 0.07, 15.822], [0.677, 2.101, 17.706], [5.962, 1.752, 17.732], [1.339, 7.685, 16.904], [4.514, 0.798, 17.409], [6.136, 9.345, 17.617], [0.818, 9.351, 17.682], [8.84, 9.962, 16.577], [2.84, 7.93, 16.014], [7.301, 8.945, 16.292], [6.981, 0.483, 19.692], [10.052, 7.49, 19.452], [5.58, 4.973, 16.056], [3.818, 4.726, 15.909], [2.055, 3.899, 17.046], [5.912, 5.747, 17.595], [6.072, 4.122, 12.652], [8.968, 1.954, 16.378], [4.28, 10.427, 19.01], [1.233, 5.954, 17.607], [0.401, 3.832, 15.46], [10.279, 0.6, 17.041], [0.748, 0.44, 15.676], [6.397, 9.13, 14.813], [4.011, 9.02, 14.157], [3.288, 2.033, 17.401]]}, "run_times": ["melt and quench of 2 cells with the learned potential PET-MAD, 64 runs (173 atoms): 2,677 to 6,083 s each on 4 vCPUs (AMD EPYC, Intel Xeon).", "r²SCAN relaxation in VASP, 128 runs (173 atoms): 1,698 to 10,120 s each on 16 vCPUs (AMD EPYC, Intel Xeon).", "HSE06 single point in VASP, 4 runs (173 atoms): 1,449 to 2,208 s each on 16 vCPUs (AMD EPYC, Intel Xeon)."]}